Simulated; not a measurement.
{"title": "Infrared bands before and after a step. Inhibitor's displacement, on hydroxylated α-Al₂O₃(0001), with 15.3 bridging OH per nm²: first SiMe₃(NMe₂) binds at O–H and loses NMe₂ as HNMe₂; and in this step ZnEt₂ displaces the grafted silyl group, which leaves with Et", "sort": "inhibitor's displacement", "process": "Steps of this sort occur in area-selective deposition. These molecules and this surface are one of many combinations that were calculated for comparison, and need not be a working process.", "equation": "O–SiMe₃* + ZnEt₂ → O–ZnEt* + SiMe₃Et", "notation": "A star marks what is bound to the surface. The atoms before a grafted atom count the surface's hydrogens that its ligands have taken, and it may be bonded to more. Me is methyl, NMe₂ is dimethylamido and Et is ethyl.", "surface": "hydroxylated α-Al₂O₃(0001), with 15.3 bridging OH per nm², carrying the product of O–H* + SiMe₃(NMe₂) → O–SiMe₃* + HNMe₂. Its Si atom is bonded to one O of the face's own", "molecules": ["SiMe₃(NMe₂), (dimethylamino)trimethylsilane (DMATMS)", "ZnEt₂, diethylzinc (DEZ)"], "series": [{"series": "on several surfaces: first SiMe₃(NMe₂) binds at X–H and loses NMe₂ as HNMe₂; and in this step ZnEt₂ displaces the grafted silyl group, which leaves with Et", "what_changes": "the surface", "here": "hydroxylated α-Al₂O₃(0001), with 15.3 bridging OH per nm²"}], "method": {"structures": "The slab was cut from the bulk crystal, with 4 Al–O₃–Al layers, of which the lowest is held. Each outer Al was replaced by three H. Its back is bare and relaxed. The cell has r²SCAN+rVV10's own lattice constants. A learned potential (or in a few steps a rule) proposed the step's product, and r²SCAN+rVV10 in our DFT code relaxed it and the surface before the step. Lower forms may exist. The periodic cell is 12.58 by 12.58 Å at 120°, with about 10 Å of vacuum along z. For this record each method relaxed all but the 35 held atoms again, in that same cell, by our quasi-Newton optimiser on VASP's forces, to 0.015 eV/Å unless a doubt says otherwise.", "dft": "Plane-wave PAW DFT in VASP 6.6.1, with a cutoff of 520 eV, the Γ point alone, Gaussian smearing of 0.01 eV, a dipole correction, and no spin unless a note says so. A value is r²SCAN+rVV10's unless it names another method.", "vibrations": "Each method's force constants are from central differences of its forces, at ±0.03 Å, or ±0.015 Å for an H on C, N, O, F or another H. Only the atoms whose positions are listed move: the added and the reacting groups, some other groups whose bond to H the step stretches, shortens or turns, and some of the atoms that hold them. The others are held in place, and atoms that a translation of the slab relates share their constants.", "bands": "A band gathers nearby modes with one assignment, and gives their summed intensity and their mean wavenumber, weighted by the intensities of r²SCAN+rVV10's modes. Another method's modes, and those with every moving H replaced by D, are matched by overlap, and left out where that is poor. Modes under 300 cm⁻¹ aren't given, nor the slab's own, nor most that are dark because like groups move out of phase. A band's coupling is the kinetic energy that the held neighbours would have as free masses, as a share of its own. It's stated from 4%, where the band is less sure, and the band is left out from 8%, or from 30% for a ligand's own motion. Some that are given still lie among the slab's own phonons, and would mix with them.", "assignments": "Our code makes the assignments, by each bond's share of the potential energy and the bends' kinetic energies. Shares are rough for bends, and for bonds in a ring or a bridge, so a name with a share under half is unsure too. “On” lists a group's bonded neighbours, and a dash says nothing of a bond's order. Symmetric and antisymmetric compare a bridge's bonds to like atoms, and otherwise the like bonds of the atom that is named first. A skeletal bend changes the directions of the named atom's bonds to heavy atoms. Its share is scaled down above 1100 cm⁻¹, where such motion is mostly recoil. A group is called hydrogen-bonded if its H points towards a C, N, O or F within 2.2 Å, and weakly so within 2.6 Å. Those limits are 2.3 and 2.9 Å for a heavier chalcogen or halogen, and 1.8 and 2.05 Å for a hydride. A force constant is the Cartesian one between the bond's two atoms, along the bond, and not a valence one.", "intensities": "An intensity is the usual double-harmonic one, per mole of cells, for only the named directions of the field. The normal one is from the slope of the whole cell's dipole, so it includes the slab's screening, and is that for a field in the vacuum. That slope is found from the forces in fields of ±0.1 V/Å in PBEsol, and otherwise from the displacements. The in-plane one sums both directions, from PBEsol's Born charges by perturbation theory, with no dipole correction. These are rough on so few k-points, and what their sum misses zero by is taken off the slab's own heavy atoms. ", "anharmonicity": "“With anharmonicity” is an estimate for stretches of H, which takes each bond as a Morse oscillator whose exponent is from DFT's forces at ±0.06 Å, with one exponent for all of a carbon's H. It's rough for hydrogen-bonded groups."}, "known_errors": ["Against 27 measured bands of groups on oxides and nitrides, mostly as powders or films, r²SCAN+rVV10's wavenumbers (with anharmonicity for stretches of H, and otherwise harmonic) are a median 1.5% off, or 27 cm⁻¹, with 11 too high. 25 are within 6%, and the worst is 9% off. Of 24 differences of 20 cm⁻¹ or more between like bands, 19 have the right sign, and their median error is 60%. 2 more measured bands couldn't be matched with a calculated one. 1 hadn't finished, and couldn't turn the verdict. That missed our marks, which were a median of 2.5%, nine in ten within 6%, four signs in five, and differences to 50%.", "Intensities weren't checked on surfaces. In 21 measured bands of 8 small gases, r²SCAN+rVV10's are a median 18% off, and lie between 0.7 and 1.6 times the measured ones, which are themselves unsure by 10 to 20%.", "On 10 structures, letting one more shell of atoms move moved the bands above 1200 cm⁻¹ by a median of under 0.1% (at most 0.9%), and moved or split the lower ones by a median 0.7% (at most 7.4%). The former's intensities of over 10 km/mol changed by a median of under 1% (at most 87%).", "On 10 structures, a cutoff of 800 eV with finer grids (or on a metal a finer k-mesh and semicore shells) moved the bands above 1200 cm⁻¹ by a median 0.4% (at most 0.9%), and moved or split the lower ones by a median 0.2% (at most 2.1%). The former's intensities of over 10 km/mol changed by a median 3% (at most 25%).", "Wavenumbers are unscaled, and are for this one structure at rest, with its periodic images moving in phase. Overtones, Fermi resonances, line widths, temperature, other conformers and sites, and coupling to groups that are held are all left out."], "before_the_step": {"moving_atoms": "Al₂SiC₃H₁₅O₇", "modes_given": "47 of 84", "bands": [{"assignment": "O–H stretch of weakly hydrogen-bonded OH on two Al", "at": "O124", "modes": 1, "harmonic_per_cm": {"r²SCAN+rVV10": 3890, "rev-vdW-DF2": 3753, "PBEsol": 3744}, "with_anharmonicity_per_cm": 3699, "harmonic_with_D_per_cm": 2831, "bond_Å": {"r²SCAN+rVV10": 0.955, "rev-vdW-DF2": 0.966, "PBEsol": 0.967}, "force_constant_eV_per_Å2": 51.3, "hydrogen_bond": "2.22 Å from H to C"}, {"assignment": "O–H stretch of hydrogen-bonded OH on two Al", "at": "O121", "modes": 1, "harmonic_per_cm": {"r²SCAN+rVV10": 3861, "rev-vdW-DF2": 3725, "PBEsol": 3674}, "with_anharmonicity_per_cm": 3665, "harmonic_with_D_per_cm": 2809, "bond_Å": {"r²SCAN+rVV10": 0.956, "rev-vdW-DF2": 0.967, "PBEsol": 0.971}, "force_constant_eV_per_Å2": 50.2, "hydrogen_bond": "2.00 Å from H to C"}, {"assignment": "O–H stretch of weakly hydrogen-bonded OH on two Al", "at": "O122", "modes": 1, "harmonic_per_cm": {"r²SCAN+rVV10": 3853, "rev-vdW-DF2": 3720, "PBEsol": 3716}, "with_anharmonicity_per_cm": 3663, "harmonic_with_D_per_cm": 2804, "bond_Å": {"r²SCAN+rVV10": 0.957, "rev-vdW-DF2": 0.968, "PBEsol": 0.969}, "force_constant_eV_per_Å2": 50.4, "hydrogen_bond": "2.28 Å from H to C"}, {"assignment": "O–H stretch of hydrogen-bonded OH on two Al", "at": "O128 O132 O133", "modes": 3, "harmonic_per_cm": {"r²SCAN+rVV10": 3589, "rev-vdW-DF2": 3434, "PBEsol": 3408}, "range_per_cm": [3588, 3596], "with_anharmonicity_per_cm": 3381, "harmonic_with_D_per_cm": 2613, "bond_Å": {"r²SCAN+rVV10": 0.973, "rev-vdW-DF2": 0.985, "PBEsol": 0.988}, "force_constant_eV_per_Å2": 43.9, "hydrogen_bond": "2.07 Å from H to O"}, {"assignment": "antisymmetric C–H stretch of CH₃ on Si", "at": "C155 C159 C163", "modes": 6, "harmonic_per_cm": {"r²SCAN+rVV10": 3082, "rev-vdW-DF2": 2997, "PBEsol": 3024}, "range_per_cm": [3071, 3098], "with_anharmonicity_per_cm": 2953, "harmonic_with_D_per_cm": 2279, "normal_intensity_km_per_mol": {"r²SCAN+rVV10": 32, "rev-vdW-DF2": 30, "PBEsol": 20}, "in_plane_intensity_km_per_mol": {"PBEsol": 54}, "bond_Å": {"r²SCAN+rVV10": 1.095, "rev-vdW-DF2": 1.104, "PBEsol": 1.105}, "force_constant_eV_per_Å2": 29.8}, {"assignment": "symmetric C–H stretch of CH₃ on Si", "at": "C155 C159 C163", "modes": 3, "harmonic_per_cm": {"r²SCAN+rVV10": 2998, "rev-vdW-DF2": 2922, "PBEsol": 2936}, "range_per_cm": [2993, 3003], "with_anharmonicity_per_cm": 2870, "harmonic_with_D_per_cm": 2154, "normal_intensity_km_per_mol": {"r²SCAN+rVV10": 2.7, "rev-vdW-DF2": 2.0, "PBEsol": 1.7}, "in_plane_intensity_km_per_mol": {"PBEsol": 25}, "bond_Å": {"r²SCAN+rVV10": 1.095, "rev-vdW-DF2": 1.104, "PBEsol": 1.105}, "force_constant_eV_per_Å2": 29.8}, {"assignment": "antisymmetric deformation of CH₃ on Si", "at": "C155 C159 C163", "modes": 6, "harmonic_per_cm": {"r²SCAN+rVV10": 1485, "rev-vdW-DF2": 1443, "PBEsol": 1419}, "range_per_cm": [1448, 1490], "harmonic_with_D_per_cm": 1071, "normal_intensity_km_per_mol": {"r²SCAN+rVV10": 9.8, "rev-vdW-DF2": 9.1, "PBEsol": 11}, "in_plane_intensity_km_per_mol": {"PBEsol": 3.9}}, {"assignment": "umbrella of CH₃ on Si", "at": "C155 C159 C163", "modes": 3, "harmonic_per_cm": {"r²SCAN+rVV10": 1246, "rev-vdW-DF2": 1217, "PBEsol": 1187}, "range_per_cm": [1238, 1257], "by_field_per_cm": {"normal": 1256, "in_plane": 1243}, "harmonic_with_D_per_cm": 992, "normal_intensity_km_per_mol": {"r²SCAN+rVV10": 30, "rev-vdW-DF2": 27, "PBEsol": 33}, "in_plane_intensity_km_per_mol": {"PBEsol": 99}}, {"assignment": "bend of OH on two Al", "at": "O128 O132 O133", "share_percent": 76, "mixed_with": "Si–O stretch of O on two Al and Si (8%)", "modes": 7, "harmonic_per_cm": {"r²SCAN+rVV10": 923, "rev-vdW-DF2": 905, "PBEsol": 896}, "range_per_cm": [895, 965], "by_field_per_cm": {"normal": 944, "in_plane": 919}, "harmonic_with_D_per_cm": 720}, {"assignment": "rock of CH₃ on Si", "at": "C155 C159 C163", "share_percent": 51, "mixed_with": "bend of OH on two Al (28%)", "modes": 3, "harmonic_per_cm": {"r²SCAN+rVV10": 832, "rev-vdW-DF2": 812, "PBEsol": 803}, "range_per_cm": [806, 851], "by_field_per_cm": {"normal": 824, "in_plane": 832}}, {"assignment": "bend of OH on two Al", "at": "O121 O122 O124", "share_percent": 53, "mixed_with": "rock of CH₃ on Si (30%)", "modes": 3, "harmonic_per_cm": {"r²SCAN+rVV10": 829, "rev-vdW-DF2": 810, "PBEsol": 799}, "range_per_cm": [822, 857], "by_field_per_cm": {"normal": 856, "in_plane": 828}}, {"assignment": "rock of CH₃ on Si", "at": "C155 C159 C163", "share_percent": 57, "modes": 2, "harmonic_per_cm": {"r²SCAN+rVV10": 759, "rev-vdW-DF2": 742, "PBEsol": 727}, "range_per_cm": [755, 761], "normal_intensity_km_per_mol": {"r²SCAN+rVV10": 1.0, "rev-vdW-DF2": 1.3, "PBEsol": 2.0}}, {"assignment": "antisymmetric Si–C stretch of CH₃ on Si", "at": "C155 C159 C163", "share_percent": 43, "mixed_with": "Al–O stretch of OH on two Al (21%); rock of CH₃ on Si (19%)", "modes": 2, "harmonic_per_cm": {"r²SCAN+rVV10": 666, "rev-vdW-DF2": 648, "PBEsol": 644}, "range_per_cm": [660, 667], "bond_Å": {"r²SCAN+rVV10": 1.881, "rev-vdW-DF2": 1.893, "PBEsol": 1.885}, "force_constant_eV_per_Å2": 13.9}, {"assignment": "rock of CH₃ on Si", "at": "C155 C159 C163", "share_percent": 60, "mixed_with": "antisymmetric Si–C stretch of CH₃ on Si (30%)", "modes": 1, "harmonic_per_cm": {"r²SCAN+rVV10": 661, "rev-vdW-DF2": 654, "PBEsol": 642}, "normal_intensity_km_per_mol": {"r²SCAN+rVV10": 0.4, "rev-vdW-DF2": 0.1, "PBEsol": 0.7}}, {"assignment": "symmetric Si–C stretch of CH₃ on Si", "at": "C155 C159 C163", "share_percent": 65, "modes": 1, "harmonic_per_cm": {"r²SCAN+rVV10": 638, "rev-vdW-DF2": 616, "PBEsol": 620}, "bond_Å": {"r²SCAN+rVV10": 1.882, "rev-vdW-DF2": 1.894, "PBEsol": 1.887}, "force_constant_eV_per_Å2": 13.8}, {"assignment": "torsion of CH₃ on Si", "at": "C155 C163", "share_percent": 52, "mixed_with": "skeletal bend at OH on two Al (16%)", "coupling_percent": 21, "modes": 3, "harmonic_per_cm": {"r²SCAN+rVV10": 336, "rev-vdW-DF2": 323, "PBEsol": 318}, "range_per_cm": [320, 341], "by_field_per_cm": {"normal": 331, "in_plane": 338}}], "strongest_left_out_for_their_coupling": ["bend of OH on two Al", "Al–O stretch of OH on two Al", "symmetric Al–O stretch of OH on two Al", "skeletal bend at Al on six O", "antisymmetric Al–O stretch of OH on two Al", "skeletal bend at OH on two Al"]}, "after_the_step": {"moving_atoms": "Al₄ZnC₂H₁₁O₇", "modes_given": "35 of 75", "bands": [{"assignment": "O–H stretch of OH on two Al", "at": "O122 O124", "modes": 2, "harmonic_per_cm": {"r²SCAN+rVV10": 3870, "rev-vdW-DF2": 3736, "PBEsol": 3766}, "range_per_cm": [3858, 3876], "by_field_per_cm": {"normal": 3868, "in_plane": 3873}, "with_anharmonicity_per_cm": 3682, "harmonic_with_D_per_cm": 2817, "bond_Å": {"r²SCAN+rVV10": 0.957, "rev-vdW-DF2": 0.968, "PBEsol": 0.967}, "force_constant_eV_per_Å2": 51.2}, {"assignment": "O–H stretch of hydrogen-bonded OH on two Al", "at": "O132", "modes": 1, "harmonic_per_cm": {"r²SCAN+rVV10": 3751, "rev-vdW-DF2": 3598, "PBEsol": 3555}, "with_anharmonicity_per_cm": 3548, "harmonic_with_D_per_cm": 2727, "bond_Å": {"r²SCAN+rVV10": 0.963, "rev-vdW-DF2": 0.975, "PBEsol": 0.979}, "force_constant_eV_per_Å2": 47.2, "hydrogen_bond": "2.00 Å from H to O"}, {"assignment": "O–H stretch of hydrogen-bonded OH on two Al and Zn", "at": "O121", "modes": 1, "harmonic_per_cm": {"r²SCAN+rVV10": 3584, "rev-vdW-DF2": 3430, "PBEsol": 3393}, "with_anharmonicity_per_cm": 3358, "harmonic_with_D_per_cm": 2611, "normal_intensity_km_per_mol": {"r²SCAN+rVV10": 0.6, "rev-vdW-DF2": 0.8, "PBEsol": 1.3}, "bond_Å": {"r²SCAN+rVV10": 0.97, "rev-vdW-DF2": 0.982, "PBEsol": 0.985}, "force_constant_eV_per_Å2": 44.2, "hydrogen_bond": "1.86 Å from H to O"}, {"assignment": "O–H stretch of hydrogen-bonded OH on two Al and Zn", "at": "O128", "modes": 1, "harmonic_per_cm": {"r²SCAN+rVV10": 3518, "rev-vdW-DF2": 3366, "PBEsol": 3325}, "with_anharmonicity_per_cm": 3302, "harmonic_with_D_per_cm": 2561, "normal_intensity_km_per_mol": {"r²SCAN+rVV10": 1.4, "rev-vdW-DF2": 1.4, "PBEsol": 1.8}, "bond_Å": {"r²SCAN+rVV10": 0.977, "rev-vdW-DF2": 0.989, "PBEsol": 0.993}, "force_constant_eV_per_Å2": 42.1, "hydrogen_bond": "2.02 Å from H to O"}, {"assignment": "O–H stretch of hydrogen-bonded OH on two Al", "at": "O133", "modes": 1, "harmonic_per_cm": {"r²SCAN+rVV10": 3496, "rev-vdW-DF2": 3332, "PBEsol": 3281}, "with_anharmonicity_per_cm": 3277, "harmonic_with_D_per_cm": 2546, "normal_intensity_km_per_mol": {"r²SCAN+rVV10": 1.8, "rev-vdW-DF2": 2.2, "PBEsol": 2.5}, "bond_Å": {"r²SCAN+rVV10": 0.978, "rev-vdW-DF2": 0.991, "PBEsol": 0.996}, "force_constant_eV_per_Å2": 41.7, "hydrogen_bond": "2.04 Å from H to O"}, {"assignment": "antisymmetric C–H stretch of CH₂ on C and Zn", "at": "C176", "share_percent": 63, "mixed_with": "antisymmetric C–H stretch of CH₃ on C (37%)", "modes": 1, "harmonic_per_cm": {"r²SCAN+rVV10": 3056, "rev-vdW-DF2": 2977, "PBEsol": 3001}, "with_anharmonicity_per_cm": 2924, "harmonic_with_D_per_cm": 2261, "normal_intensity_km_per_mol": {"r²SCAN+rVV10": 0.3, "rev-vdW-DF2": 0.2, "PBEsol": 0.6}, "in_plane_intensity_km_per_mol": {"PBEsol": 60}, "bond_Å": {"r²SCAN+rVV10": 1.096, "rev-vdW-DF2": 1.104, "PBEsol": 1.106}, "force_constant_eV_per_Å2": 29.2}, {"assignment": "antisymmetric C–H stretch of CH₃ on C", "at": "C175", "share_percent": 76, "mixed_with": "antisymmetric C–H stretch of CH₂ on C and Zn (18%)", "modes": 2, "harmonic_per_cm": {"r²SCAN+rVV10": 3034, "rev-vdW-DF2": 2953, "PBEsol": 2977}, "with_anharmonicity_per_cm": 2902, "harmonic_with_D_per_cm": 2245, "normal_intensity_km_per_mol": {"r²SCAN+rVV10": 66, "rev-vdW-DF2": 58, "PBEsol": 44}, "in_plane_intensity_km_per_mol": {"PBEsol": 9.4}, "bond_Å": {"r²SCAN+rVV10": 1.097, "rev-vdW-DF2": 1.105, "PBEsol": 1.106}, "force_constant_eV_per_Å2": 28.6}, {"assignment": "symmetric C–H stretch of CH₂ on C and Zn", "at": "C176", "modes": 1, "harmonic_per_cm": {"r²SCAN+rVV10": 3005, "rev-vdW-DF2": 2928, "PBEsol": 2943}, "with_anharmonicity_per_cm": 2873, "harmonic_with_D_per_cm": 2185, "normal_intensity_km_per_mol": {"r²SCAN+rVV10": 7.5, "rev-vdW-DF2": 4.5, "PBEsol": 5.5}, "in_plane_intensity_km_per_mol": {"PBEsol": 8.3}, "bond_Å": {"r²SCAN+rVV10": 1.096, "rev-vdW-DF2": 1.104, "PBEsol": 1.106}, "force_constant_eV_per_Å2": 29.2}, {"assignment": "symmetric C–H stretch of CH₃ on C", "at": "C175", "modes": 1, "harmonic_per_cm": {"r²SCAN+rVV10": 2973, "rev-vdW-DF2": 2900, "PBEsol": 2918}, "with_anharmonicity_per_cm": 2842, "harmonic_with_D_per_cm": 2134, "normal_intensity_km_per_mol": {"r²SCAN+rVV10": 0.5, "rev-vdW-DF2": 1.8, "PBEsol": 7.3}, "in_plane_intensity_km_per_mol": {"PBEsol": 70}, "bond_Å": {"r²SCAN+rVV10": 1.097, "rev-vdW-DF2": 1.105, "PBEsol": 1.106}, "force_constant_eV_per_Å2": 28.6}, {"assignment": "antisymmetric deformation of CH₃ on C", "at": "C175", "modes": 2, "harmonic_per_cm": {"r²SCAN+rVV10": 1489, "rev-vdW-DF2": 1443, "PBEsol": 1417}, "harmonic_with_D_per_cm": 1073, "normal_intensity_km_per_mol": {"r²SCAN+rVV10": 1.5, "rev-vdW-DF2": 1.4, "PBEsol": 1.6}, "in_plane_intensity_km_per_mol": {"PBEsol": 7.2}}, {"assignment": "scissor of CH₂ on C and Zn", "at": "C176", "modes": 1, "harmonic_per_cm": {"r²SCAN+rVV10": 1447, "rev-vdW-DF2": 1406, "PBEsol": 1387}, "normal_intensity_km_per_mol": {"r²SCAN+rVV10": 2.5, "rev-vdW-DF2": 2.1, "PBEsol": 2.4}, "in_plane_intensity_km_per_mol": {"PBEsol": 0.0}}, {"assignment": "umbrella of CH₃ on C", "at": "C175", "modes": 1, "harmonic_per_cm": {"r²SCAN+rVV10": 1380, "rev-vdW-DF2": 1346, "PBEsol": 1328}, "normal_intensity_km_per_mol": {"r²SCAN+rVV10": 1.0, "rev-vdW-DF2": 1.0, "PBEsol": 1.1}, "in_plane_intensity_km_per_mol": {"PBEsol": 0.5}}, {"assignment": "rock of CH₃ on C", "at": "C175", "share_percent": 45, "mixed_with": "twist of CH₂ on C and Zn (41%)", "modes": 1, "harmonic_per_cm": {"r²SCAN+rVV10": 1255, "rev-vdW-DF2": 1217, "PBEsol": 1202}, "harmonic_with_D_per_cm": 978, "normal_intensity_km_per_mol": {"r²SCAN+rVV10": 0.0, "rev-vdW-DF2": 0.0, "PBEsol": 0.0}, "in_plane_intensity_km_per_mol": {"PBEsol": 4.0}}, {"assignment": "wag of CH₂ on C and Zn", "at": "C176", "share_percent": 49, "mixed_with": "rock of CH₃ on C (39%)", "modes": 1, "harmonic_per_cm": {"r²SCAN+rVV10": 1193, "rev-vdW-DF2": 1163, "PBEsol": 1151}, "harmonic_with_D_per_cm": 995, "normal_intensity_km_per_mol": {"r²SCAN+rVV10": 0.0, "rev-vdW-DF2": 0.2, "PBEsol": 0.0}, "in_plane_intensity_km_per_mol": {"PBEsol": 0.1}}, {"assignment": "bend of OH on two Al and Zn", "at": "O121", "share_percent": 63, "mixed_with": "bend of OH on two Al (35%)", "modes": 1, "harmonic_per_cm": {"r²SCAN+rVV10": 1117, "rev-vdW-DF2": 1104, "PBEsol": 1105}, "harmonic_with_D_per_cm": 812, "normal_intensity_km_per_mol": {"r²SCAN+rVV10": 0.2, "rev-vdW-DF2": 0.4, "PBEsol": 0.6}}, {"assignment": "bend of OH on two Al and Zn", "at": "O128", "modes": 1, "harmonic_per_cm": {"r²SCAN+rVV10": 1029, "rev-vdW-DF2": 1012, "PBEsol": 1015}, "harmonic_with_D_per_cm": 759}, {"assignment": "C–C stretch of CH₃ on C", "at": "C175", "share_percent": 79, "modes": 1, "harmonic_per_cm": {"r²SCAN+rVV10": 1008, "rev-vdW-DF2": 987, "PBEsol": 1011}, "harmonic_with_D_per_cm": 881, "normal_intensity_km_per_mol": {"r²SCAN+rVV10": 1.0, "rev-vdW-DF2": 0.7, "PBEsol": 0.4}, "in_plane_intensity_km_per_mol": {"PBEsol": 4.6}, "bond_Å": {"r²SCAN+rVV10": 1.533, "rev-vdW-DF2": 1.537, "PBEsol": 1.528}, "force_constant_eV_per_Å2": 17.6}, {"assignment": "bend of OH on two Al", "at": "O133", "modes": 1, "harmonic_per_cm": {"r²SCAN+rVV10": 986, "rev-vdW-DF2": 974, "PBEsol": 980}, "harmonic_with_D_per_cm": 741}, {"assignment": "bend of OH on two Al", "at": "O133", "share_percent": 80, "modes": 1, "harmonic_per_cm": {"r²SCAN+rVV10": 950, "rev-vdW-DF2": 930, "PBEsol": 920}}, {"assignment": "rock of CH₃ on C", "at": "C175", "share_percent": 48, "mixed_with": "twist of CH₂ on C and Zn (22%); wag of CH₂ on C and Zn (16%)", "modes": 2, "harmonic_per_cm": {"r²SCAN+rVV10": 940, "rev-vdW-DF2": 915, "PBEsol": 905}, "range_per_cm": [937, 958], "harmonic_with_D_per_cm": 685, "normal_intensity_km_per_mol": {"r²SCAN+rVV10": 1.4, "rev-vdW-DF2": 0.7, "PBEsol": 1.4}}, {"assignment": "bend of OH on two Al and Zn", "at": "O121 O128", "share_percent": 79, "modes": 2, "harmonic_per_cm": {"r²SCAN+rVV10": 882, "rev-vdW-DF2": 863, "PBEsol": 851}, "range_per_cm": [874, 884], "by_field_per_cm": {"normal": 874, "in_plane": 884}, "harmonic_with_D_per_cm": 690}, {"assignment": "bend of OH on two Al", "at": "O122 O124 O132", "share_percent": 48, "mixed_with": "Al–O stretch of O on two Al and Zn (14%)", "coupling_percent": 5, "modes": 4, "harmonic_per_cm": {"r²SCAN+rVV10": 811, "rev-vdW-DF2": 788, "PBEsol": 779}, "range_per_cm": [797, 818]}, {"assignment": "Al–O stretch of OH on two Al and Zn", "at": "O128", "coupling_percent": 4, "modes": 1, "harmonic_per_cm": {"r²SCAN+rVV10": 670, "rev-vdW-DF2": 656, "PBEsol": 644}, "bond_Å": {"r²SCAN+rVV10": 1.821, "rev-vdW-DF2": 1.828, "PBEsol": 1.829}, "force_constant_eV_per_Å2": 9.9}, {"assignment": "Al–O stretch of OH on two Al", "at": "O124 O133", "coupling_percent": 7, "modes": 2, "harmonic_per_cm": {"r²SCAN+rVV10": 665, "rev-vdW-DF2": 646, "PBEsol": 642}, "range_per_cm": [645, 678], "by_field_per_cm": {"normal": 654, "in_plane": 666}, "bond_Å": {"r²SCAN+rVV10": 1.82, "rev-vdW-DF2": 1.831, "PBEsol": 1.83}, "force_constant_eV_per_Å2": 10.6}, {"assignment": "bend of OH on two Al", "at": "O132", "share_percent": 47, "mixed_with": "bend of OH on two Al and Zn (22%)", "coupling_percent": 5, "modes": 1, "harmonic_per_cm": {"r²SCAN+rVV10": 648, "rev-vdW-DF2": 648, "PBEsol": 666}, "normal_intensity_km_per_mol": {"r²SCAN+rVV10": 0.4, "rev-vdW-DF2": 4.3, "PBEsol": 1.3}}, {"assignment": "rock of CH₂ on C and Zn", "at": "C176", "share_percent": 48, "modes": 1, "harmonic_per_cm": {"r²SCAN+rVV10": 630, "rev-vdW-DF2": 619, "PBEsol": 615}}], "strongest_left_out_for_their_coupling": ["Al–O stretch of OH on two Al", "Zn–O stretch of O on two Al and Zn", "Zn–C stretch of CH₂ on C and Zn", "skeletal bend at Al on six O", "Al–O stretch of O on two Al and Zn", "Al–O stretch of OH on two Al and Zn"]}, "difference_spectrum": {"about": "r²SCAN+rVV10's harmonic spectrum of the moving groups alone, after the step less before, for a field along the normal, with Gaussian lines 20 cm⁻¹ wide at half height. These are its largest peaks above 1070 cm⁻¹ that come from the bands given, each as the km/mol of one line of the same height. A band that only shifts makes a loss beside a gain, though one of the two can be too low or too weak to be listed. Gases aren't included. Nor are any groups that were held, whose intensities can change by as much or more, as an adsorbate screens or turns them.", "peaks": [{"per_cm": 3890, "mostly": "O–H stretch of weakly hydrogen-bonded OH on two Al"}, {"per_cm": 3861, "mostly": "O–H stretch of hydrogen-bonded OH on two Al"}, {"per_cm": 3751, "gain": 1.1, "mostly": "O–H stretch of hydrogen-bonded OH on two Al"}, {"per_cm": 3590, "mostly": "O–H stretch of hydrogen-bonded OH on two Al"}, {"per_cm": 3516, "gain": 1.5, "mostly": "O–H stretch of hydrogen-bonded OH on two Al and Zn"}, {"per_cm": 3497, "gain": 1.8, "mostly": "O–H stretch of hydrogen-bonded OH on two Al"}, {"per_cm": 3081, "loss": 30, "mostly": "antisymmetric C–H stretch of CH₃ on Si"}, {"per_cm": 3034, "gain": 66, "mostly": "antisymmetric C–H stretch of CH₃ on C"}, {"per_cm": 1490, "loss": 8.3, "mostly": "antisymmetric deformation of CH₃ on Si"}, {"per_cm": 1447, "gain": 2.5, "mostly": "scissor of CH₂ on C and Zn"}, {"per_cm": 1257, "loss": 28, "mostly": "umbrella of CH₃ on Si"}], "held_groups": "By PBEsol's forces in fields of ±0.1 V/Å, and with each bond as a local mode, the held bonds' stretches' summed normal intensity goes from 66 to 87 km/mol for 14 O–H."}, "notes": ["In PBEsol's structure after the step, bonds point up to 41° away from their directions in r²SCAN+rVV10's (most of all C175–H179), so the two methods' values are for different conformers."], "run_times": ["r²SCAN+rVV10 relaxation in VASP, after a rough warm-up in PBEsol, 3 runs (161 to 166 atoms): 758 to 15,215 s each on 32 vCPUs (AMD EPYC, Intel Xeon).", "r²SCAN+rVV10 force constants and dipole derivatives by finite differences in VASP, after a rough warm-up in PBEsol, 21 runs (161 to 166 atoms): 1,723 to 10,703 s each on 32 vCPUs (AMD EPYC, Intel Xeon).", "rev-vdW-DF2 relaxation in VASP, after a rough warm-up in PBEsol, 2 runs (161 to 166 atoms): 896 to 6,011 s each on 16 vCPUs (AMD EPYC).", "rev-vdW-DF2 force constants and dipole derivatives by finite differences in VASP, after a rough warm-up in PBEsol, 16 runs (161 to 166 atoms): 799 to 12,607 s each on 16 vCPUs (AMD EPYC, Intel Xeon).", "PBEsol relaxation in VASP, after a rough warm-up in PBEsol, 2 runs (161 to 166 atoms): 780 to 2,431 s each on 16 vCPUs (AMD EPYC).", "PBEsol force constants and dipole derivatives by finite differences in VASP, after a rough warm-up in PBEsol, 16 runs (161 to 166 atoms): 470 to 6,445 s each on 16 vCPUs (AMD EPYC, Intel Xeon).", "PBEsol Born charges by perturbation theory in VASP, after a rough warm-up in PBEsol, 2 runs (161 to 166 atoms): 6,556 to 6,927 s each on 16 vCPUs (AMD EPYC).", "PBEsol forces in two fields along the normal in VASP, after a rough warm-up in PBEsol, 2 runs (161 to 166 atoms): 526 to 591 s each on 16 vCPUs (AMD EPYC)."]}